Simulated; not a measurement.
{"film": "amorphous InGaZnO₄ of low density (5.53 g/cm³)", "defect": "one H in an oxygen vacancy", "method": "Plane-wave PAW DFT in VASP 6.6.1, with the potentials In_d, Ga_d_GW, Zn, O and H, at 450 eV, in a periodic amorphous cell of about 72 metal atoms, made self-consistent at the one k-point (¼, ¼, ¼). Each run begins with a rough one in PBEsol, which in a charged cell gives a BRMIX warning, as it starts from neutral atoms. Every run is a single point at a structure that r²SCAN relaxed in our DFT code, in a cell that a learned potential had quenched. A defect's structure is a minimum from a search about one site. It needn't be the lowest there, nor its charge the stable one. The cell has one defect for about 100 O, and a uniform background cancels any charge. Its O are matched to the perfect film's by the least movement, which also names any vacant site, and a distance from the defect is from the nearest of that site and its H. r²SCAN and LAK are meta-GGAs, and HSE06 is a screened hybrid. A quadrupole coupling, as NMR sees it, is C_Q = eQV_zz/h, where V_zz is the largest principal value in size of the electric field gradient at the nucleus, with the atoms at rest and no spin. η is that tensor's asymmetry, from 0 to 1, and near 1 the sign of C_Q means little. Q is 2.85783 for ²H, −25.58 for ¹⁷O, 772 for ¹¹⁵In, 107 for ⁷¹Ga and 122 for ⁶⁷Zn, in mb (Pyykkö, Mol. Phys. 116, 1328, 2018), the last good to 8%. The cores are frozen, so their polarisation is left out. The atoms described are any H, any hydroxyl's O, the nearest metal to any H on metal and, where electrons are trapped, the nearby metal or pair of metals whose spheres gain most s electrons in r²SCAN. Beside an H, those must also match the metals that hold the electrons in our DFT code. If that leaves no O or no metal, the most changed one is added, which is that within 4 Å whose 1s level the defect moves most, up or down. In, Ga and Zn count as bonded to O within 2.65, 2.35 and 2.5 Å, and to H within 2.45, 2.2 and 2.25, and H to O within 1.3.", "film's_making": "The film is modelled by 8 cubic, periodic and stoichiometric cells of 168 atoms, with no surface and no hydrogen of their own. A learned potential cooled each from a melt, at 10 K/ps from 1,900 to 700 K, in a swollen box that it then released, which left it less dense, with wider voids. r²SCAN relaxed the cells to zero pressure, though a cube keeps a shear stress of about 1 GPa, and aged them: it put a vacancy (neutral, and +2) or a proton at each O, or a hydride beside each metal atom, relaxed, undid that and relaxed again, and kept any form that was over 0.04 eV lower with no O–O or metal–metal bond. A wider search can still find lower ones. A sputtered or ALD film isn't made so, and its structure may differ.", "known_errors": "Against PySCF's r²SCAN with all electrons in 11 small molecules, the gradients at In, Ga and Zn were on average 10 to 12% too small with the usual potentials, and 2 to 4% with semicore ones, which free the next s and p shells. With either they were about 4% too small at O, and 3% too large at H. In four cells of amorphous InGaZnO₄, semicore potentials raised In's by 10%, Ga's by 9% and Zn's by 4%. No value here is corrected for that. In five defects' cells with the usual potentials, a cutoff of 600 eV or four k-points moved an element's in r²SCAN by under 1% on average. No larger cell was tried, and no second code has repeated a film.", "lab_check": "Against seven measured couplings of Zn, Ga and O in crystalline oxides and hydroxides, r²SCAN's median miss was 20%, which misses our bar of 15%, LAK's 20% and HSE06's 18%. r²SCAN's were 20 to 26% too small at three Ga, 43% at the one Zn, and up to 17% too large at three O. With semicore potentials, which we tried afterwards, its median miss was 18%. We found none at In or H, or in a film.", "series": "Quadrupole couplings: single H atoms in oxygen vacancies in amorphous InGaZnO₄ of low density (5.53 g/cm³)", "cell": {"name": "cell 8, site 85", "atoms_with_no_defect": "In24 Ga24 Zn24 O96", "side_Å": 13.19, "film's_density_g/cm³": 5.53}, "charge": "+1", "hydrogen_is": "H on metal", "metals_about_the_vacant_site_in_the_perfect_film": "In2Zn", "atoms_within_4_Å_of_the_defect_or_described_below,_by_their_numbers_in_this_cell,_xyz_in_Å": "the vacant site: 0.42 -0.01 0.10; H 167: 0.00 0.00 0.00; In 21: -0.37 1.70 -0.79; In 15: -0.30 -1.93 -0.03; O 130: 1.77 2.24 -0.23; Zn 57: 2.98 0.85 0.22; O 72: 1.54 -2.44 0.95; O 135: -2.19 -1.54 0.99; O 152: 0.30 1.05 -2.66; O 149: -1.75 -1.45 -1.81; O 124: -1.60 2.47 1.11; O 127: -2.69 1.33 -1.11; O 116: 3.22 0.20 1.97; Zn 61: -1.03 -0.19 -3.21; O 136: -1.39 0.42 3.14; In 12: -3.44 -0.75 -0.69; O 81: 0.38 -3.16 -1.66; Zn 69: 2.82 -1.73 2.22; Ga 41: -2.83 -0.48 2.42; O 153: 3.98 0.03 -1.15; O 118: 1.41 -1.02 3.75; Ga 44: -3.30 2.09 0.53; O 110: -0.57 3.70 -1.27", "nuclei": [{"nucleus": "²H of atom 167", "is": "an H on metal", "neighbours_(and_how_many_O_each_metal_has)": "In at 1.91 Å (5 O), In at 1.96 Å (5 O); nearest O at 2.85 and 2.86 Å", "C_Q_MHz": {"r²SCAN": 0.059, "LAK": 0.061, "HSE06": 0.061}, "η": {"r²SCAN": 0.13, "LAK": 0.13, "HSE06": 0.13}}, {"nucleus": "¹⁷O of atom 130", "is": "the most changed O within 4 Å", "neighbours_(and_how_many_O_each_metal_has)": "Ga at 1.89 Å (4 O), Zn at 1.89 Å (3 O), Zn at 2.08 Å (4 O), In at 2.28 Å (5 O)", "from_the_defect_Å": 2.64, "in_the_perfect_film": "Ga at 1.84 Å (4 O), Zn at 1.98 Å (4 O), Zn at 1.99 Å (4 O), In at 2.28 Å (6 O)", "moved_from_there_Å": 0.07, "in_the_perfect_film_in_r²SCAN": {"C_Q_MHz": -2.73, "η": 0.67}, "C_Q_MHz": {"r²SCAN": 2.24, "LAK": 2.15, "HSE06": 2.31}, "η": {"r²SCAN": 0.71, "LAK": 0.76, "HSE06": 0.72}}, {"nucleus": "¹¹⁵In of atom 21", "is": "the nearest metal to an H on metal", "neighbours": "O at 2.06, 2.09, 2.28, 2.37 and 2.39 Å; H at 1.91 Å; nearest metal Zn at 3.15 Å", "from_the_defect_Å": 1.91, "in_the_perfect_film": "O at 2.07, 2.07, 2.11, 2.28, 2.39 and 2.48 Å; nearest metal Zn at 3.10 Å", "moved_from_there_Å": 0.04, "in_the_perfect_film_in_r²SCAN": {"C_Q_MHz": -311, "η": 0.58}, "C_Q_MHz": {"r²SCAN": -239, "LAK": -237, "HSE06": -249}, "η": {"r²SCAN": 0.98, "LAK": 0.98, "HSE06": 1.0}}], "other_atoms_within_4_Å": {"columns": "the atom (and its neighbours), its distance from the defect in Å, C_Q in MHz in the perfect film in r²SCAN, the same here in r²SCAN, LAK and HSE06, and η here in r²SCAN", "rows": ["In 15 (5 O and 1 H, was 6 O) 1.96 -204 -116 -115 -123 0.62", "Zn 57 (3 O, was 4 O) 2.70 -14.0 54.4 55.5 54.9 0.01", "O 72 (InGaZn) 2.81 4.43 5.32 4.93 5.57 0.47", "O 135 (In2Ga2) 2.85 2.56 2.48 2.43 -2.58 1.00", "O 152 (In2Zn) 2.87 4.11 4.16 3.79 4.39 0.76", "O 149 (In3Zn) 2.91 -2.03 -1.67 -1.45 -1.91 0.21", "O 124 (In3Ga) 3.15 -2.58 -2.46 -2.46 -2.46 0.19", "O 127 (In2Ga2) 3.20 1.69 1.60 1.56 1.58 0.53", "O 116 (InZn3) 3.38 3.05 2.79 2.55 2.92 0.94", "Zn 61 (4 O) 3.38 -20.8 -20.1 -20.3 -21.0 0.39", "O 136 (InGa2) 3.46 5.82 5.58 5.12 5.85 0.08", "In 12 (6 O) 3.59 -155 -162 -159 -170 0.46", "O 81 (In4) 3.59 2.14 2.22 2.17 2.28 0.53", "Zn 69 (5 O) 3.64 -15.2 -14.2 -14.5 -14.7 0.80", "Ga 41 (4 O) 3.76 19.0 19.4 19.3 20.1 0.47", "O 153 (GaZn2) 3.77 5.61 5.17 4.74 5.37 0.42", "O 118 (InGa2Zn) 3.92 4.03 4.03 3.80 4.19 0.13", "Ga 44 (4 O) 3.94 -23.4 -24.0 -24.0 -25.1 0.50", "O 110 (In2Zn) 3.95 5.22 5.08 4.69 5.33 0.49"]}, "run_times": ["r²SCAN ground state, with core levels and field gradients, in VASP, 2 runs (168 atoms): 482 to 925 s each on 16 vCPUs (AMD EPYC).", "LAK ground state, with core levels and field gradients, in VASP (168 atoms): 564 s on 16 vCPUs (AMD EPYC).", "HSE06 ground state, with core levels and field gradients, in VASP (168 atoms): 3,574 s on 16 vCPUs (Intel Xeon)."]}